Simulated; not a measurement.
{"formula": "Nb3Sb(PO4)6", "space_group": "R3", "property": "electric field gradients and quadrupole couplings", "method": {"name": "r²SCAN", "program": "dft", "known_error": "In our tests on 74 crystals, 83 quadrupole couplings of various elements lay typically 10% from the measured ones, and within 25% four times in five, though small ones can be far off."}, "notes": ["The gradients are for atoms at rest. Vzz is the tensor's principal value of largest size. A coupling is the size of eQVzz/h, for the isotope's tabulated quadrupole moment Q (Stone, IAEA, INDC(NDS)-0833, 2021). A site's number counts its element's sites in the structure's order.", "Spin–orbit coupling is left out, which can move the gradients at and beside Sb. In our tests it moved some heavy elements' by next to nothing, and Bi's in Bi₂Se₃ by over half.", "The remaining notes are on the crystal's structure and ground state.", "The gap in r²SCAN is typically 20 to 30% too narrow, by our tests."], "structure": {"cell": {"a": 8.743, "c": 22.339}, "sites": [["Nb", "3a", 0, 0, 0], ["Nb", "3a", 0, 0, 0.2188], ["Nb", "3a", 0, 0, 0.4984], ["Sb", "3a", 0, 0, 0.7199], ["P", "9b", 0.0005, 0.2842, 0.608], ["P", "9b", 0.024, 0.7451, 0.1081], ["O", "9b", 0.0195, 0.1949, 0.5511], ["O", "9b", 0.0456, 0.851, 0.1655], ["O", "9b", 0.0772, 0.8702, 0.0534], ["O", "9b", 0.0866, 0.8262, 0.7698], ["O", "9b", 0.149, 0.4656, 0.9306], ["O", "9b", 0.1746, 0.4441, 0.3268], ["O", "9b", 0.1642, 0.6868, 0.1142], ["O", "9b", 0.1824, 0.4525, 0.6195]], "relaxed_in": "r²SCAN", "starting_structure": "a calculated one from the Alexandria database"}, "values": {"sites": {"Nb1": {"Vzz_1e21_V_per_m2": 2.02, "asymmetry": 0.0, "isotope": "93Nb", "quadrupole_coupling_size_MHz": 15.6, "highest_NQR_line_MHz": 2.6}, "Nb2": {"Vzz_1e21_V_per_m2": 2.67, "asymmetry": 0.0, "isotope": "93Nb", "quadrupole_coupling_size_MHz": 20.7, "highest_NQR_line_MHz": 3.44}, "Nb3": {"Vzz_1e21_V_per_m2": -0.4, "asymmetry": 0.0, "isotope": "93Nb", "quadrupole_coupling_size_MHz": 3.13, "highest_NQR_line_MHz": 0.522}, "Sb": {"Vzz_1e21_V_per_m2": -3.92, "asymmetry": 0.0, "Vzz_axis": "along c", "isotope": "121Sb", "quadrupole_coupling_size_MHz": 51.4, "highest_NQR_line_MHz": 15.4}, "P1": {"Vzz_1e21_V_per_m2": -2.43, "asymmetry": 0.34}, "P2": {"Vzz_1e21_V_per_m2": -3.55, "asymmetry": 0.25}, "O1": {"Vzz_1e21_V_per_m2": 9.97, "asymmetry": 0.04, "isotope": "17O", "quadrupole_coupling_size_MHz": 6.17, "highest_NQR_line_MHz": 1.85}, "O2": {"Vzz_1e21_V_per_m2": 9.68, "asymmetry": 0.19, "isotope": "17O", "quadrupole_coupling_size_MHz": 5.99, "highest_NQR_line_MHz": 1.78}, "O3": {"Vzz_1e21_V_per_m2": 9.63, "asymmetry": 0.15, "isotope": "17O", "quadrupole_coupling_size_MHz": 5.96, "highest_NQR_line_MHz": 1.78}, "O4": {"Vzz_1e21_V_per_m2": 8.8, "asymmetry": 0.23, "isotope": "17O", "quadrupole_coupling_size_MHz": 5.45, "highest_NQR_line_MHz": 1.62}, "O5": {"Vzz_1e21_V_per_m2": 9.4, "asymmetry": 0.04, "isotope": "17O", "quadrupole_coupling_size_MHz": 5.82, "highest_NQR_line_MHz": 1.75}, "O6": {"Vzz_1e21_V_per_m2": 10.3, "asymmetry": 0.19, "isotope": "17O", "quadrupole_coupling_size_MHz": 6.35, "highest_NQR_line_MHz": 1.89}, "O7": {"Vzz_1e21_V_per_m2": 9.21, "asymmetry": 0.06, "isotope": "17O", "quadrupole_coupling_size_MHz": 5.7, "highest_NQR_line_MHz": 1.71}, "O8": {"Vzz_1e21_V_per_m2": 9.53, "asymmetry": 0.03, "isotope": "17O", "quadrupole_coupling_size_MHz": 5.9, "highest_NQR_line_MHz": 1.77}}}, "ground_state": {"method": "r²SCAN", "program": "dft", "energy_above_hull_meV_per_atom": 0, "magnetic_order": "none"}, "notes_on_the_results": {"notes": ["By Löwdin's projections, Sb's p orbital along the axis of Vzz holds 0.49 electrons, and the two across it 0.46 each on average. These counts move charge from anions to cations, so they compare only between sites with like neighbours, and to about 0.03 electron. In our tests an imbalance of under 0.2 electron followed the gradient poorly."]}, "run_times": {"this_property": ["r²SCAN single point with electric field gradients (34 atoms, 98 k-points): 14 s on 16 vCPUs (AMD EPYC).", "r²SCAN single point (34 atoms, 98 k-points): 24 s on 16 vCPUs (AMD EPYC).", "Together these used 10 vCPU-minutes."]}}